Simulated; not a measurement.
{"formula": "Cu4GaAl", "space_group": "C2/m", "property": "Bader charges", "method": {"name": "r²SCAN, with Bader's analysis of the density", "program": "our DFT code", "known_error": "In our tests on over 100 crystals, our DFT code's and VASP's mean charges of an element differed by 0.01 e in the median, and by about 0.3 e at most, in perchlorates, where our DFT code's match a calculation with all the electrons."}, "notes": ["Sites are numbered by element in the order of the structure's list, and are given only where an element's atoms differ by 0.05 e or more.", "A Bader charge is not an oxidation state: in a salt it's usually smaller, and in an alloy it also counts how the atoms share the space.", "Our own script averages the atoms' charges, and gives any maximum of the density on a bond between two like atoms of a non-metal or metalloid to those atoms.", "Electrons between the atoms, as in an electride, count as an atom's unless the density has a maximum there."], "structure": {"cell": {"a": 8.429, "b": 3.4, "c": 5.481, "beta": 108.93}, "sites": [["Cu", "4i", 0.3322, 0, 0.6645], ["Cu", "4i", 0.3335, 0, 0.1683], ["Ga", "2a", 0, 0, 0], ["Al", "2c", 0, 0, 0.5]], "relaxed_in": "r²SCAN", "starting_structure": "a calculated one from the Alexandria database"}, "values": {"mean_charges_e": {"Cu": -0.41, "Ga": 0.04, "Al": 1.61}, "charges_of_unlike_sites_e": {"Cu1": -0.45, "Cu2": -0.37}, "mean_basin_volumes_Å3": {"Cu": 13.3, "Ga": 13.7, "Al": 7.2}}, "ground_state": {"method": "r²SCAN", "program": "our DFT code", "energy_above_hull_meV_per_atom": 36, "magnetic_order": "none"}, "run_times": {"this_property": ["Our DFT code, r²SCAN single point with Bader charges (6 atoms, 1,280 k-points): 39 s on 4 vCPUs (AMD EPYC)."]}}